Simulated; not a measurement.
{"formula": "Au3SnP7", "space_group": "P2_1/m", "property": "point defect", "of": {"defect": "Ge on P's site", "site": ["P", "2e", 0.2635, 0.25, 0.7146]}, "method": {"name": "r²SCAN supercell at one k-point, searched from several starting structures in PBEsol, corrected for its size, and set against HSE06's band edges", "program": "VASP 6.6.1, with our DFT code for the band edges and the permittivity, and pydefect 0.10.1 for the correction", "known_error": "Twenty-four acceptors' levels were 0.26 eV from measured ones on average, and mostly too deep; formation energies were 0.5 eV off for Schottky and Frenkel pairs, nearly all in halides, and a like calculation of neutral oxygen vacancies was 0.8 eV off."}, "notes": ["Only the nearest neighbours are listed, so longer bonds may be left out."], "caution": "Some of these results are doubtful; see the notes after them.", "values": {"host_band_gap_eV": 0.47, "stable_charges": [0, -1], "transition_levels": [{"charges": "0/-1", "above_valence_band_eV": 0.02, "below_conduction_band_eV": 0.46, "kind": "shallow acceptor"}], "formation_energy_with_fermi_level_at_valence_band_top_eV": {"0": 0.51, "-1": 0.53}, "formation_energy_with_fermi_level_in_mid_gap_eV": 0.29, "growth_for_these_energies": {"favours_the_defect": "most", "chemical_potentials_from_elements_at_0_K_eV": {"Ge": -0.07, "P": -0.01}, "in_equilibrium_with": ["solid SnP from our own calculations", "solid AuGeP from our own calculations"]}}, "structure": {"cell": {"a": 6.331, "b": 11.06, "c": 6.449, "beta": 108.72}, "sites": [["Au", "2e", 0.0715, 0.25, 0.3157], ["Au", "4f", 0.3146, 0.6, 0.6881], ["Sn", "2e", 0.69, 0.25, 0.9585], ["P", "2e", 0.2635, 0.25, 0.7146], ["P", "4f", 0.1653, 0.0788, 0.8337], ["P", "4f", 0.2004, 0.5882, 0.2908], ["P", "4f", 0.2812, 0.0917, 0.195]], "relaxed_in": "r²SCAN", "starting_structure": "a calculated one from the Materials Project"}, "ground_state": {"method": "r²SCAN", "program": "our DFT code", "energy_above_hull_meV_per_atom": 0, "magnetic_order": "none"}, "notes_on_the_results": {"notes": ["Charges from +1 to −1 were calculated, in a supercell of 66 atoms whose images lie 10.4 Å apart. There, at one mean-value k-point, away from Γ, VASP relaxed ten defect structures with PBEsol, and then, with r²SCAN, the best at each charge that the defect held. A relaxation stops, often at its first step in the second functional, once it is predicted to gain under 4 meV more in the first or 8 meV in the second, and that gain is counted. One that runs out of steps may have up to 50 meV left. The size correction (after Kumagai and Oba) uses a static permittivity of 16.7 to 19.2 by axis, from our DFT code's perturbation theory with r²SCAN. That functional gives this crystal a direct gap of only 0.41 eV, so the permittivity is a rough one, from a coarse k-mesh that avoids the points of high symmetry. Of three sites it is on the one that is lowest at a charge of −1, by 0.15 and 0.27 eV in PBEsol. Its other charges were started only there, and on another site its levels may differ. Of the four sites that P has, only three were calculated.", "Aligned by the mean electrostatic potential, HSE06's valence-band top lies 0.25 eV below r²SCAN's, and its conduction-band bottom 0.09 eV above r²SCAN's, whose gap is 0.13 eV with the supercell's settings. These values leave out spin–orbit coupling, which widens the ground state's gap by 0.02 eV. Unless it is said below, a deep level stays put while those edges move, so its depth changes by that edge's shift.", "The level (0/−1) is shallow: no deeper state of its hole was found by a search that began in PBEsol, and a hydrogen-like model with a calculated band mass of 0.38 free-electron masses binds it by roughly 0.017 eV.", "At a charge of −1, it has 2 P at 2.34 Å, 1 Au at 2.49 Å and 1 Sn at 2.65 Å, where P had 2 P at 2.21 Å, 1 Au at 2.47 Å and 1 Sn at 2.65 Å.", "The remaining notes are on the crystal's structure and ground state.", "In r²SCAN, a gap as narrow as this crystal's is often half the real one, or less."]}, "run_times": {"this_property": ["Our DFT code, r²SCAN single point (22 atoms, 24 k-points): 18 s on 4 vCPUs (AMD EPYC).", "Our DFT code, HSE06 single point with band energies, 3 runs (22 atoms, 40 k-points): from 3.0 min (bands at 4 k-points) to 4.3 min (bands at 10 k-points) on 32 vCPUs (AMD EPYC), summing to 12 min.", "Our DFT code, r²SCAN single point with band energies (22 atoms, 48 k-points, bands at 4 k-points): 10 s on 16 vCPUs (AMD EPYC).", "Our DFT code, r²SCAN DFPT permittivity and Born charges with their ground state (22 atoms, 18 k-points): 3.5 min on 16 vCPUs (AMD EPYC).", "Our DFT code, r²SCAN DFPT Γ-point phonons with their ground state (22 atoms, 18 k-points): 26 min on 16 vCPUs (AMD EPYC).", "pydefect, finite-size charge corrections, 9 runs: 2 s each on 4 vCPUs (AMD EPYC), summing to 18 s.", "Its runs, timed or not, include those on the perfect crystal, and any on an element, but not those behind its hull of competing phases."]}}